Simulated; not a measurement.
{"formula": "ZnAlON", "space_group": "Pca2_1", "property": "Seebeck coefficient against doping and temperature", "of": {"carriers": "electrons"}, "method": {"name": "Boltzmann equation at a constant relaxation time, on r²SCAN's bands with spin–orbit coupling", "program": "The DFT code and BoltzTraP2 26.3.1", "known_error": "In our only tests with gaps over 1 eV in r²SCAN, on three oxides and TiCoSb, whose gaps reach 2.2 eV, it fell short of all 14 measured coefficients, typically by a third."}, "notes": ["BoltzTraP2 interpolated the bands from 150 k-points that symmetry leaves distinct, and misses further points near the edges by about 1 meV.", "Each mass is that of one parabolic band with as many electrons and the same conductivity or Seebeck coefficient.", "The values without an axis are for grains of all orientations side by side.", "While one sign of carrier conducts, the coefficient depends on how the relaxation time changes with energy, and not on its length. The second set of values has scattering in proportion to the density of states, which in doped crystals missed measurements by more, nearly always falling short, and sometimes had the wrong sign.", "The highest power factor is sought among the dopings of 10¹⁷ to 10²¹ per cm³ that give the coefficient the carriers' own sign, and leave the Fermi level within 0.5 eV of the gap.", "Doping only moves the Fermi level in the static crystal's bands, which is crude at 10²¹ per cm³. Phonon drag and polarons are left out, and whether the crystal can be so doped or so heated isn't calculated.", "The remaining notes are on the crystal's structure and ground state.", "The gap in r²SCAN is typically 20 to 30% too narrow, by our tests."], "caution": "Some of these results are doubtful; see the notes after them.", "values": {"net_doping_per_cm3": [1e+18, 1e+19, 1e+20, 1e+21], "seebeck_coefficient_microvolt_per_K": {"300 K": [-343, -160, -45, null], "600 K": [-434, -241, -87, null], "900 K": [-488, -293, -123, null]}, "seebeck_coefficient_with_scattering_by_density_of_states_microvolt_per_K": {"300 K": [-293, -120, -24, null], "600 K": [-382, -193, -51, null], "900 K": [-434, -241, -78, null]}, "seebeck_coefficient_by_axis_microvolt_per_K": {"a": {"300 K": [-343, -160, -45, null], "600 K": [-433, -241, -86, null], "900 K": [-488, -292, -122, null]}, "b": {"300 K": [-344, -161, -46, null], "600 K": [-435, -243, -88, null], "900 K": [-490, -295, -125, null]}, "c": {"300 K": [-343, -159, -44, null], "600 K": [-433, -240, -86, null], "900 K": [-487, -292, -121, null]}}, "conductivity_over_relaxation_time_1e18_per_ohm_m_s": {"300 K": [0.089, 0.87, 7.8, null], "600 K": [0.085, 0.84, 7.7, null], "900 K": [0.081, 0.8, 7.5, null]}, "conductivity_over_relaxation_time_by_axis_1e18_per_ohm_m_s": {"a": {"300 K": [0.089, 0.87, 7.8, null], "600 K": [0.085, 0.84, 7.6, null], "900 K": [0.081, 0.8, 7.4, null]}, "b": {"300 K": [0.093, 0.91, 8.4, null], "600 K": [0.089, 0.88, 8.2, null], "900 K": [0.086, 0.85, 8.1, null]}, "c": {"300 K": [0.084, 0.83, 7.3, null], "600 K": [0.08, 0.79, 7.1, null], "900 K": [0.076, 0.75, 6.9, null]}}, "fermi_level_above_the_conduction_band_bottom_eV": {"300 K": [-0.04, 0.04, 0.23, null], "600 K": [-0.13, 0.0, 0.22, null], "900 K": [-0.25, -0.06, 0.21, null]}, "conductivity_mass_in_electron_masses": {"300 K": [0.32, 0.32, 0.36, null], "600 K": [0.33, 0.34, 0.37, null], "900 K": [0.35, 0.35, 0.38, null]}, "seebeck_mass_in_electron_masses": {"300 K": [0.31, 0.31, 0.32, null], "600 K": [0.31, 0.32, 0.33, null], "900 K": [0.32, 0.32, 0.33, null]}, "highest_power_factor_over_relaxation_time_1e10_W_per_m_K2_s": {"300 K": 2.3, "600 K": 6.3, "900 K": 11}, "doping_at_that_power_factor_per_cm3": {"300 K": 2e+19, "600 K": 4e+19, "900 K": 8e+19}, "seebeck_coefficient_at_that_power_factor_microvolt_per_K": {"300 K": -131, "600 K": -132, "900 K": -134}, "gap_of_these_bands_eV": 2.74}, "structure": {"cell": {"a": 5.477, "b": 6.311, "c": 5.097}, "sites": [["Zn", "4a", 0.0759, 0.1397, 0], ["Al", "4a", 0.0864, 0.6173, 0.0008], ["O", "4a", 0.0664, 0.1388, 0.4019], ["N", "4a", 0.0964, 0.6099, 0.3679]], "relaxed_in": "r²SCAN", "starting_structure": "a calculated one from the Open Quantum Materials Database"}, "ground_state": {"method": "r²SCAN", "program": "dft", "energy_above_hull_meV_per_atom": 9, "magnetic_order": "none"}, "notes_on_the_results": {"notes": ["The bands have a gap of 2.74 eV, against a gap of 2.74 eV without spin–orbit coupling.", "Within 0.3 eV of their bottom, the conduction bands have minima at Γ (one valley).", "A null Seebeck coefficient at one doping is where the Fermi level would lie over 0.5 eV beyond the gap, which wasn't calculated.", "The remaining notes are on the crystal's structure and ground state.", "The crystal lies 9 meV per atom above another structure of this formula, one from OQMD in space group Pmc2_1."]}, "run_times": {"this_property": ["r²SCAN+SOC single point with band energies, 3 runs (16 atoms, 54 k-points): from 16 s (bands at 46 k-points) to 21 s (bands at 74 k-points) on 16 vCPUs (AMD EPYC), summing to 55 s.", "BoltzTraP2, band interpolation and Boltzmann transport (16 atoms, 20 bands, 150 irreducible k-points): 8 s on 4 vCPUs (AMD EPYC).", "BoltzTraP2, band interpolation and search for valleys (16 atoms, 20 bands, 150 irreducible k-points): 3 s on 4 vCPUs (AMD EPYC).", "Together these used 15 vCPU-minutes."]}}